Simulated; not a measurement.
{"formula": "Rb4Y3USe8", "space_group": "R-3m", "property": "Bader charges", "method": {"name": "r²SCAN+rVV10, with Bader's analysis of the density", "program": "our DFT code", "known_error": "In our tests on over 100 crystals, our DFT code's and VASP's mean charges of an element differed by 0.01 e in the median, and by about 0.3 e at most, in perchlorates, where our DFT code's match a calculation with all the electrons."}, "notes": ["A Bader charge is not an oxidation state: in a salt it's usually smaller, and in an alloy it also counts how the atoms share the space.", "Our own script averages the atoms' charges, and gives any maximum of the density on a bond between two like atoms of a non-metal or metalloid to those atoms.", "The values leave out spin–orbit coupling.", "The remaining notes are on the crystal's structure and ground state.", "A partly filled 5f shell has several states in r²SCAN, and a calculation can end in one that is up to 0.1 eV per atom above the lowest, with another gap and another ranking of the magnetic orders.", "The ground state's moments on uranium are the spins alone, without the orbital moments that spin–orbit coupling brings. The real moments on uranium, and their order, may be quite different, or they may vanish.", "r²SCAN puts the filled 5f levels of uranium too high and the empty ones too low, so the real gap may be much wider than r²SCAN's.", "The ground state's two gaps alone don't show whether spin–orbit coupling has inverted the bands.", "With spin–orbit coupling a gap in r²SCAN+rVV10 is usually too narrow, unless the bands are inverted, so it needn't be nearer the real one than the gap without.", "r²SCAN+rVV10 can choose the wrong magnetic order, or give one to a crystal that really has none."], "caution": "The crystal's structure or ground state is in some doubt; see the notes after the results.", "values": {"mean_charges_e": {"Rb": 0.79, "Y": 1.97, "U": 1.86, "Se": -1.36}, "mean_basin_volumes_Å3": {"Rb": 28.2, "Y": 15.5, "U": 22.6, "Se": 38.5}}, "structure": {"cell": {"a": 8.462, "c": 23.723}, "sites": [["Rb", "3a", 0, 0, 0], ["Rb", "9e", 0.5, 0, 0], ["Y", "9d", 0.5, 0, 0.5], ["U", "3b", 0, 0, 0.5], ["Se", "6c", 0, 0, 0.2324], ["Se", "18h", 0.1637, 0.8363, 0.1001]], "relaxed_in": "r²SCAN+rVV10", "starting_structure": "a calculated one from the Alexandria database"}, "ground_state": {"method": "r²SCAN+rVV10", "program": "our DFT code", "energy_above_hull_meV_per_atom": 6, "magnetic_order": "ferromagnetic", "kind_of_order_is_decided_in_this_method": false}, "notes_on_the_results": {"notes": ["The remaining notes are on the crystal's structure and ground state.", "The magnetic order is undecided, since the lowest states are too close to rank with confidence. The spins lie 8.5 Å or more apart and hardly couple, so they would be paramagnetic at all but the lowest temperatures.", "The gap depends on the order: in r²SCAN+rVV10 and on the same k-points, another state, with opposed spins and no net moment, has a gap that is 0.07 eV wider."]}, "run_times": {"this_property": ["Our DFT code, r²SCAN+rVV10 single point with Bader charges (16 atoms, 98 k-points, spin-polarised): 25 s on 16 vCPUs (AMD EPYC)."]}}